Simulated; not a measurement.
{"formula": "K2Pt(SH)6", "space_group": "P-3", "property": "effective masses", "method": {"name": "r²SCAN+rVV10 without spin–orbit coupling or phonons, as the bare bands' conductivity masses, averaged over each edge's carriers at 300 K", "program": "The DFT code and BoltzTraP2 26.3.1", "known_error": "We have no test on bands as narrow as its holes', whose masses depend strongly on the functional, and whose real carriers often hop as small polarons, while in our tests the electrons' masses of 12 semiconductors were 8% off HSE06's."}, "notes": ["A carrier's mass is the harmonic mean over directions.", "The distance to the next band is the least at one k-point, among the states within 0.1 eV of the edge.", "Spin–orbit coupling on its heavy atoms can change the masses markedly.", "Coordinates of k are in the reciprocal axes of the conventional cell.", "The remaining notes are on the crystal's structure and ground state.", "The gap in r²SCAN+rVV10 is typically 20 to 30% too narrow, by our tests."], "caution": "Some of these results are doubtful; see the notes after them.", "structure": {"cell": {"a": 7.312, "c": 5.954}, "sites": [["K", "2d", "1/3", "2/3", 0.1799], ["Pt", "1a", 0, 0, 0], ["H", "6g", 0.0815, 0.2846, 0.6132], ["S", "6g", 0.0986, 0.7874, 0.7858]], "relaxed_in": "r²SCAN+rVV10", "starting_structure": "a calculated one, made by putting other elements into a structure from the Materials Project or the Crystallography Open Database and relaxing it with the learned potential PET-OMat"}, "values": {"electron_mass_mₑ": 1.2, "electron_masses_by_direction_mₑ": {"in the ab plane": 0.86, "along c": 4.1}, "electron_density_of_states_mass_mₑ": 2.9, "effective_density_of_conduction_states_at_300_K_per_cm3": 1.2e+20, "conduction_bottom_at": "L", "distance_to_the_next_conduction_band_eV": 0.37, "hole_mass_mₑ": 9.1, "hole_masses_by_direction_mₑ": {"in the ab plane": 9.9, "along c": 7.8}, "hole_density_of_states_mass_mₑ": 16, "effective_density_of_valence_states_at_300_K_per_cm3": 1.7e+21, "valence_top_at": "near k = (0.32, 0.31, 0.44)", "distance_to_the_next_valence_band_eV": 0.02}, "ground_state": {"method": "r²SCAN+rVV10", "program": "dft", "energy_above_hull_meV_per_atom": 9, "magnetic_order": "none"}, "notes_on_the_results": {"notes": ["HSE06 puts the valence top near k = (0, 0.25, 0.25), so the holes' masses may differ from these.", "The remaining notes are on the crystal's structure and ground state.", "The crystal's relaxation moved far from the starting structure."]}, "run_times": {"this_property": ["r²SCAN+rVV10 single point with band energies, 5 runs (15 atoms, 4×4×4 k-mesh): from 4 s (bands at 44 k-points) to 9 s (bands at 277 k-points) on 16 vCPUs (AMD EPYC), summing to 35 s.", "r²SCAN+rVV10 single point with band energies, 2 runs (15 atoms, 4×4×4 k-mesh): 8 s (bands at 1 k-point) and 10 s (bands at 3 k-points) on 4 vCPUs (Intel Xeon).", "BoltzTraP2, band interpolation and Boltzmann transport (15 atoms, 8 bands, 549 irreducible k-points): 25 s on 4 vCPUs (Intel Xeon).", "Together these used 12 vCPU-minutes."]}}